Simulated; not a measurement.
{"formula": "NiMnSe4", "space_group": "P2/m", "property": "electric field gradients and quadrupole couplings", "method": {"name": "r²SCAN+rVV10", "program": "dft", "known_error": "In our tests on 74 crystals, none a known magnet or with a U, 83 quadrupole couplings lay typically 10% from the measured ones, but small ones can be far off, and in four salts with nearly degenerate d orbitals Fe's Mössbauer splittings were mostly 1.6 to 3 times too large."}, "notes": ["The gradients are for atoms at rest. Vzz is the tensor's principal value of largest size. A coupling is the size of eQVzz/h, for the isotope's tabulated quadrupole moment Q (Stone, IAEA, INDC(NDS)-0833, 2021). A site's number counts its element's sites in the structure's order.", "The gradients are those of the magnetic state, whose order, uneven filling of the orbitals or slight distortion can give a site a gradient or an asymmetry that the structure's symmetry forbids. Where it makes a site's atoms differ, the largest is given. An NQR line leaves out the hyperfine field of that order, which would split it.", "The remaining notes are on the crystal's structure and ground state.", "Without a U, r²SCAN+rVV10 can turn an insulating sulfide or selenide with moments into a metal, as r²SCAN did GaV₄S₈ in our tests, though most such metals had no gap in HSE06 either.", "r²SCAN+rVV10 can give a metal moments that are too large, or that the real one lacks, and can choose the wrong order."], "caution": "Some of these results are doubtful; see the notes after them.", "structure": {"cell": {"a": 6.062, "b": 3.52, "c": 6.061, "beta": 109.63}, "sites": [["Ni", "1a", 0, 0, 0], ["Mn", "1e", 0.5, 0.5, 0], ["Se", "2m", 0.2478, 0, 0.7624], ["Se", "2n", 0.2355, 0.5, 0.2291]], "relaxed_in": "r²SCAN+rVV10", "starting_structure": "a calculated one from the Alexandria database"}, "values": {"sites": {"Ni": {"Vzz_1e21_V_per_m2": null}, "Mn": {"Vzz_1e21_V_per_m2": 0.8, "asymmetry": 0.79, "Vzz_axis": "at 51° to its shortest bond (to Se)", "isotope": "55Mn", "quadrupole_coupling_size_MHz": 6.37, "highest_NQR_line_MHz": 1.74}, "Se1": {"Vzz_1e21_V_per_m2": 9.9, "asymmetry": 0.04}, "Se2": {"Vzz_1e21_V_per_m2": -10.0, "asymmetry": 0.13}}}, "ground_state": {"method": "r²SCAN+rVV10", "program": "dft", "energy_above_hull_meV_per_atom": 42, "magnetic_order": "antiferromagnetic"}, "notes_on_the_results": {"notes": ["In 10²¹ V/m², Vzz comes out as +0.78 (asymmetry 0.79) at Ni. That isn't given as a value, since it changes much with the k-points.", "By Löwdin's projections, Mn's d orbitals hold 5.46 electrons, and dxy + dx²−y² − (dxz + dyz)/2 − dz² is 0.00, with z along the axis of Vzz. These counts move charge from anions to cations, so they compare only between sites with like neighbours, and to about 0.03 electron. A positive imbalance makes Vzz more positive, but uneven p orbitals, which aren't counted, often outweigh it.", "At Se1 and Se2, a coarser mesh of k-points may change the gradient by up to a quarter, or by 0.04 × 10²¹ V/m² where it is small."]}, "run_times": {"this_property": ["r²SCAN+rVV10 single point with electric field gradients, 2 runs (12 atoms, spin-polarised): 35 s (336 k-points) and 71 s (792 k-points) on 16 vCPUs (AMD EPYC).", "r²SCAN+rVV10 single point (12 atoms, 336 k-points, spin-polarised): 54 s on 16 vCPUs (AMD EPYC).", "Together these used 43 vCPU-minutes."]}}